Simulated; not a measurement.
{"stack": "monoclinic ZrO₂(001) on amorphous SiO₂", "model": "The clean cell has 267 atoms and is 11.6 × 11.7 Å in the plane. It repeats 13 Å of monoclinic ZrO₂ and 14 Å of amorphous SiO₂, with no vacuum. The periodic stack has 13 Å of monoclinic ZrO₂(001), at its own lattice, and 14 Å of amorphous SiO₂, with two abrupt interfaces and no hydrogen. The glass was melted and quenched between the crystal's faces, with springs to keep the crystal whole, on the learned potential NEP89, and then annealed on the learned potential PET-MAD, while a restraint kept the layers from polarising along the normal. This one was chosen from 8 that r²SCAN relaxed, by their energies, gaps, built-in fields and odd coordinations. It was made with Hf, of which Zr then replaced all. r²SCAN aged it by keeping whichever of 419 local disturbances lowered it, and relaxed its atoms and its period. It is one model of many possible local structures.", "method": "Plane-wave PAW DFT, with waves that fade out about a cutoff of 510 eV and end at 561, the one k-point (¼, ¼, ¼) and 0.01 eV of Gaussian smearing. The meta-GGA r²SCAN and the screened hybrid HSE06 each relaxed all the atoms, at a fixed lattice. A layer's band edges are calculated apart, in the same functional on a k-mesh, and lined up by the potential at its inner atoms. They are the bulk material's, and lack a thin layer's confinement, though a monolayer's are those of the lone sheet. A crystal's have r²SCAN's shift from spin–orbit coupling, which nothing else has, and a glass's lie in the tails of its bands. The edges of monoclinic ZrO₂ are its own crystal's, with the stack's lattice, over the whole zone and with r²SCAN's shift from spin–orbit coupling. The edges of amorphous SiO₂ are the mean highest filled and lowest empty levels of 6 bulk cells of about 110 atoms, less any on an atom that lacks a bond. They lie in its bands' tails, lack spin–orbit coupling, and in HSE06 scatter by 0.03 and 0.02 eV. Learned potentials quenched those cells, which were picked from more for a low energy and a wide gap, and DFT relaxed them.", "known_errors": "Against 36 measured valence offsets at insulators, HSE06 was 0.73 eV off on average (36% of their size), mostly too low. That missed our marks, but beat predicting no change between like cases. Against 21 measured barriers for electrons, counted from either edge of the channel, HSE06 was 0.62 eV off on average (19% of their size). That missed our marks, but beat predicting no change between like cases. Laboratories differ by over 1 eV on several of these pairs, and many samples have an interlayer that these stacks lack. So small an interface with a glass has a dipole of its own: over the unstrained models of SiO₂ on Si(001), HSE06's barrier for holes runs from 3.4 to 4.1 eV, a range of 18%. G₀W₀'s edges aren't shown to be better than the hybrids'. It has no vertex terms or vibrations, its gap of Si is 1.41 eV, or 26% over the 1.12 measured at room temperature, and a start from r²SCAN made seven crystals' gaps 6 to 15% narrower.", "band_offsets": [{"at": "interface 1, monoclinic ZrO₂(001) under amorphous SiO₂", "from": "monoclinic ZrO₂", "into": "amorphous SiO₂", "barrier for holes, eV": {"HSE06": 0.53, "HISS": 0.62, "TASK": 0.45, "r²SCAN": 0.39}, "barrier for electrons, eV": {"HSE06": 1.73, "HISS": 1.89, "TASK": 3.14, "r²SCAN": 1.82}}, {"at": "interface 2, monoclinic ZrO₂(001) over amorphous SiO₂", "from": "monoclinic ZrO₂", "into": "amorphous SiO₂", "barrier for holes, eV": {"HSE06": 0.63, "HISS": 0.69, "TASK": 0.54, "r²SCAN": 0.47}, "barrier for electrons, eV": {"HSE06": 1.64, "HISS": 1.82, "TASK": 3.04, "r²SCAN": 1.74}}], "layers": [{"material": "monoclinic ZrO₂", "heights_angstrom": [0.0, 13.1], "bulk_gap_eV": {"HSE06": 5.21, "HISS": 6.04, "TASK": 4.91, "r²SCAN": 4.15}, "the edges' shifts by G₀W₀ from HSE06, in the bulk crystal, eV": {"valence": -0.73, "conduction": 0.06}, "HSE06's slope of an electron's energy along z, eV/nm, by a fit that is drawn towards zero where the sites scatter": -0.04}, {"material": "amorphous SiO₂", "heights_angstrom": [13.1, 26.7], "bulk_gap_eV": {"HSE06": 7.47, "HISS": 8.54, "TASK": 8.5, "r²SCAN": 6.36}, "HSE06's slope of an electron's energy along z, eV/nm, by a fit that is drawn towards zero where the sites scatter": -0.03}], "this_cell's_own_gap_at_its_k_point_eV": {"HSE06": 5.42, "HISS": 6.26, "TASK": 5.02, "r²SCAN": 4.21}, "structure_in_HSE06": {"lattice_angstrom": [[11.555, 0.0, 0.0], [0.13, 11.651, 0.0], [0.0, 0.0, 26.674]], "symbols": ["Zr", "Zr", "Zr", "Zr", "Zr", "Zr", "Zr", "Zr", "Zr", "Zr", "Zr", "Zr", "Zr", "Zr", "Zr", "Zr", "Zr", "Zr", "Zr", "Zr", "Zr", "Zr", "Zr", "Zr", "Zr", "Zr", "Zr", "Zr", "Zr", "Zr", "Zr", "Zr", "Zr", "Zr", "Zr", "Zr", "Zr", "Zr", "Zr", "Zr", "Zr", "Zr", "Zr", "Zr", "Zr", "Zr", "Zr", "Zr", "Zr", "Zr", "O", "O", "O", "O", "O", "O", "O", "O", "O", "O", "O", "O", "O", "O", "O", "O", "O", "O", "O", "O", "O", "O", "O", "O", "O", "O", "O", "O", "O", "O", "O", "O", "O", "O", "O", "O", "O", "O", "O", "O", "O", "O", "O", "O", "O", "O", "O", "O", "O", "O", "O", "O", "O", "O", "O", "O", "O", "O", "O", "O", "O", "O", "O", "O", "O", "O", "O", "O", "O", "O", "O", "O", "O", "O", "O", "O", "O", "O", "O", "O", "O", "O", "O", "O", "O", "O", "O", "O", "O", "O", "O", "O", "O", "O", "O", "O", "O", "O", "O", "O", "Si", "Si", "Si", "Si", "Si", "Si", "Si", "Si", "Si", "Si", "Si", "Si", "Si", "Si", "Si", "Si", "Si", "Si", "Si", "Si", "Si", "Si", "Si", "Si", "Si", "Si", "Si", "Si", "Si", "Si", "Si", "Si", "Si", "Si", "Si", "Si", "Si", "Si", "Si", "O", "O", "O", "O", "O", "O", "O", "O", "O", "O", "O", "O", "O", "O", "O", "O", "O", "O", "O", "O", "O", "O", "O", "O", "O", "O", "O", "O", "O", "O", "O", "O", "O", "O", "O", "O", "O", "O", "O", "O", "O", "O", "O", "O", "O", "O", "O", "O", "O", "O", "O", "O", "O", "O", "O", "O", "O", "O", "O", "O", "O", "O", "O", "O", "O", "O", "O", "O", "O", "O", "O", "O", "O", "O", "O", "O", "O", "O"], "positions_angstrom": [[10.09, 9.08, 1.01], [7.84, 4.52, 1.29], [5.76, 11.5, 0.68], [3.55, 6.83, 1.02], [0.81, 2.26, 1.28], [9.2, 0.8, 1.44], [6.87, 8.06, 1.7], [4.79, 3.22, 1.43], [2.44, 10.19, 1.58], [0.14, 5.64, 1.62], [9.58, 7.04, 3.75], [7.21, 2.32, 3.74], [4.89, 9.44, 3.79], [2.66, 4.66, 3.74], [0.23, 0.01, 3.7], [10.95, 3.4, 4.2], [8.75, 10.4, 4.12], [6.38, 5.75, 4.21], [4.01, 1.07, 4.06], [1.79, 8.02, 4.16], [10.95, 8.69, 6.39], [8.55, 4.09, 6.4], [6.35, 11.05, 6.34], [3.97, 6.41, 6.43], [1.61, 1.75, 6.34], [9.98, 0.42, 6.74], [7.77, 7.41, 6.83], [5.36, 2.78, 6.75], [3.14, 9.74, 6.78], [0.78, 5.11, 6.83], [10.32, 6.57, 9.13], [7.98, 1.89, 8.95], [5.72, 8.88, 8.99], [3.35, 4.25, 9.02], [1.11, 11.21, 8.93], [9.45, 9.93, 9.39], [7.16, 5.26, 9.48], [4.74, 0.61, 9.32], [2.51, 7.62, 9.49], [0.16, 2.93, 9.42], [9.28, 3.66, 11.64], [7.12, 10.54, 11.66], [4.75, 5.97, 11.68], [2.34, 1.21, 11.58], [0.11, 8.32, 11.76], [10.83, 11.63, 11.89], [8.48, 7.1, 12.46], [6.17, 2.22, 11.83], [3.87, 9.54, 11.93], [1.57, 4.63, 12.08], [1.38, 9.06, 5.95], [6.79, 9.2, 7.15], [6.01, 6.66, 6.09], [11.42, 6.91, 7.29], [3.62, 2.08, 5.94], [2.17, 11.54, 7.09], [10.58, 4.44, 6.0], [9.06, 2.26, 7.19], [8.35, 11.41, 5.96], [4.42, 4.58, 7.19], [6.24, 1.07, 7.69], [10.96, 10.37, 7.68], [11.26, 1.48, 5.39], [9.05, 8.45, 5.42], [2.11, 6.12, 5.45], [6.68, 3.81, 5.44], [8.63, 5.71, 7.81], [1.65, 3.39, 7.76], [4.44, 10.81, 5.39], [4.03, 8.03, 7.81], [1.31, 3.68, 5.14], [7.1, 3.65, 8.04], [9.45, 8.25, 8.09], [8.28, 5.99, 5.15], [10.62, 10.66, 5.08], [3.67, 8.33, 5.2], [5.9, 1.34, 5.07], [0.12, 1.29, 8.0], [4.84, 10.6, 7.98], [2.48, 5.96, 8.08], [2.02, 9.38, 8.54], [6.73, 10.11, 4.5], [11.23, 4.75, 8.66], [1.96, 0.79, 4.45], [4.3, 2.46, 8.58], [11.33, 7.61, 4.61], [4.37, 5.43, 4.52], [8.88, 0.09, 8.55], [6.71, 7.09, 8.73], [8.94, 3.06, 4.55], [8.2, 0.57, 3.32], [7.46, 9.6, 9.78], [5.15, 4.93, 9.92], [9.72, 2.44, 9.94], [3.56, 2.88, 3.27], [10.42, 5.17, 3.26], [2.73, 0.25, 9.71], [0.54, 7.16, 9.97], [5.94, 7.66, 3.53], [1.26, 9.83, 3.3], [1.74, 6.33, 2.84], [6.37, 4.05, 2.88], [8.7, 8.74, 2.75], [2.02, 3.21, 10.35], [9.02, 5.42, 10.45], [11.33, 10.23, 10.24], [3.9, 11.06, 2.82], [4.44, 7.81, 10.43], [6.63, 0.86, 10.29], [10.93, 1.76, 2.79], [2.87, 5.64, 10.68], [0.92, 3.82, 2.58], [5.51, 1.48, 2.4], [5.2, 10.3, 10.56], [10.2, 10.79, 2.44], [7.41, 3.32, 10.58], [9.78, 7.96, 10.8], [0.48, 0.99, 10.61], [7.8, 6.22, 2.49], [3.31, 8.46, 2.61], [4.35, 1.64, 11.11], [9.04, 11.04, 11.18], [8.39, 2.71, 1.86], [2.12, 8.92, 11.15], [5.92, 9.82, 1.91], [3.68, 4.93, 1.81], [10.74, 7.42, 2.05], [1.22, 0.33, 1.82], [6.75, 6.19, 11.59], [11.33, 3.91, 11.3], [5.47, 7.09, 0.82], [3.6, 5.88, 23.24], [3.31, 5.45, 13.31], [4.18, 3.92, 25.03], [2.57, 2.91, 12.9], [3.42, 0.29, 17.61], [1.19, 6.82, 0.24], [10.57, 7.11, 13.25], [10.23, 7.77, 26.1], [10.13, 4.7, 18.27], [4.01, 7.78, 13.05], [3.95, 3.56, 15.1], [6.24, 4.19, 0.36], [1.36, 8.5, 24.68], [7.67, 3.09, 13.09], [1.59, 9.88, 14.31], [9.83, 4.84, 20.98], [7.24, 8.23, 24.32], [0.68, 0.62, 13.22], [8.36, 6.2, 22.75], [6.89, 1.39, 16.29], [8.29, 1.72, 13.7], [7.08, 11.17, 18.78], [8.37, 5.02, 21.61], [8.33, 7.71, 15.88], [5.09, 5.76, 22.69], [2.73, 6.94, 13.62], [0.71, 9.02, 20.57], [11.21, 1.63, 25.31], [10.37, 5.86, 17.13], [0.82, 11.34, 14.53], [0.39, 1.47, 19.91], [10.46, 9.84, 16.11], [4.84, 2.45, 24.98], [4.23, 6.19, 18.03], [10.67, 5.62, 13.99], [6.15, 8.36, 17.89], [6.26, 3.03, 22.44], [9.92, 10.86, 24.89], [10.14, 10.71, 19.15], [4.03, 3.12, 13.59], [9.79, 6.26, 25.86], [7.39, 9.48, 25.36], [2.22, 11.32, 21.64], [1.2, 6.43, 18.86], [6.18, 6.48, 20.16], [0.78, 9.43, 23.49], [2.92, 11.19, 16.34], [3.08, 1.66, 18.41], [1.4, 8.3, 26.28], [0.35, 4.39, 25.16], [7.49, 6.66, 24.06], [4.84, 0.8, 20.73], [1.63, 8.86, 15.59], [10.8, 4.41, 19.75], [4.6, 3.59, 16.56], [2.79, 1.11, 26.07], [3.25, 5.2, 24.67], [5.05, 0.06, 14.28], [1.19, 0.99, 21.26], [3.05, 11.23, 12.38], [3.5, 2.94, 17.53], [9.74, 5.36, 0.56], [2.3, 7.46, 15.1], [1.76, 10.69, 23.08], [0.19, 6.57, 17.61], [9.08, 9.15, 15.67], [5.26, 4.26, 22.1], [6.88, 7.91, 16.54], [10.91, 9.93, 24.05], [6.7, 7.74, 19.3], [11.66, 8.72, 16.06], [3.47, 6.23, 25.84], [7.52, 0.28, 0.65], [8.4, 10.48, 24.57], [11.17, 2.87, 20.05], [6.06, 10.28, 25.78], [6.08, 5.91, 23.96], [2.9, 8.72, 0.13], [7.42, 5.49, 20.4], [10.87, 11.06, 15.12], [2.81, 2.31, 0.54], [10.79, 0.42, 19.52], [10.23, 0.71, 24.44], [2.52, 9.65, 16.7], [3.56, 1.46, 24.68], [0.6, 9.39, 0.53], [6.0, 2.74, 16.52], [8.53, 10.81, 19.42], [0.55, 8.58, 22.13], [4.65, 7.73, 17.72], [5.52, 6.87, 21.59], [10.61, 1.85, 0.15], [5.81, 1.77, 21.57], [4.0, 1.72, 19.71], [6.08, 2.49, 23.97], [9.69, 1.65, 12.88], [10.82, 9.53, 20.03], [10.82, 5.53, 24.85], [8.25, 6.08, 25.37], [4.76, 5.15, 16.9], [6.14, 0.25, 15.44], [7.24, 0.69, 12.93], [5.27, 1.86, 26.45], [1.51, 1.67, 18.75], [7.77, 3.6, 22.2], [8.2, 1.69, 15.33], [11.35, 3.01, 24.52], [1.15, 1.08, 25.75], [10.34, 10.41, 17.59], [7.6, 8.84, 12.43], [3.93, 11.16, 15.1], [3.49, 11.43, 0.11], [5.5, 10.61, 13.13], [8.16, 7.01, 14.45], [2.65, 6.09, 18.27], [1.83, 10.2, 20.52], [4.79, 1.61, 13.65], [11.08, 9.91, 12.74], [0.63, 5.26, 19.82], [0.55, 4.13, 0.09], [10.06, 10.85, 26.51], [5.04, 3.87, 12.55], [1.26, 7.81, 19.69], [1.47, 6.93, 12.61], [9.14, 6.9, 17.05], [5.01, 5.72, 19.36], [8.02, 8.91, 0.12], [6.37, 9.95, 17.99], [10.51, 5.4, 15.59], [7.22, 0.75, 17.74], [1.74, 4.7, 24.46], [3.69, -0.01, 21.58], [6.01, 11.51, 19.94], [9.43, 4.98, 13.15], [0.47, 4.83, 13.68], [1.5, 0.35, 15.79]]}, "run_times": ["r²SCAN relaxation (267 atoms): 86 s on 16 vCPUs (AMD EPYC).", "r²SCAN single point with a search for lower states in the DFT code (267 atoms): 264 s on 16 vCPUs (AMD EPYC).", "HSE06 relaxation (267 atoms): 598 s on 16 vCPUs (AMD EPYC).", "HSE06 single point with a search for lower states in the DFT code (267 atoms): 864 s on 32 vCPUs (AMD EPYC).", "HISS single point with a search for lower states in the DFT code (267 atoms): 72 s on one H100.", "TASK single point with a search for lower states in the DFT code (267 atoms): 221 s on 16 vCPUs (AMD EPYC)."]}